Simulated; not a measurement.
{"formula": "Rb3HgPd2F9", "space_group": "P-3m1", "property": "band gap", "method": {"name": "HSE06, without phonons or spin–orbit coupling", "program": "dft", "known_error": "In our one test on a magnet of a 4d or 5d metal HSE06's gap was about 2 eV wider than the measured one, and in 44 magnetic insulators of 3d metals it missed by 0.7 eV on average."}, "notes": ["Excitations within a partly filled d shell can absorb light far below this gap.", "Spin–orbit coupling, which is left out, may change this gap.", "The remaining notes are on the crystal's structure and ground state.", "r²SCAN can choose the wrong magnetic order, or give one to a crystal that really has none."], "values": {"band_gap_eV": 3.23, "gap_type": "indirect, but nearly direct", "valence_top_at": "K", "conduction_bottom_at": "L", "least_direct_gap_eV": 3.25, "least_direct_gap_at": "L", "band_gap_with_spin_orbit_eV": null}, "structure": {"cell": {"a": 6.19, "c": 7.604}, "sites": [["Rb", "1a", 0, 0, 0], ["Rb", "2d", "1/3", "2/3", 0.3307], ["Hg", "1b", 0, 0, 0.5], ["Pd", "2d", "1/3", "2/3", 0.8422], ["F", "3e", 0.5, 0, 0], ["F", "6i", 0.1711, 0.8289, 0.6759]], "relaxed_in": "r²SCAN", "starting_structure": "a calculated one from the Alexandria database"}, "ground_state": {"method": "r²SCAN", "program": "dft", "energy_above_hull_meV_per_atom": 13, "band_gap_eV": 1.57, "band_gap_with_spin_orbit_eV": 1.51, "magnetic_order": "antiferromagnetic"}, "notes_on_the_results": {"notes": ["HSE06 with spin–orbit coupling isn't set up here for magnets. The change that the coupling makes in r²SCAN would leave a gap of 3.17 eV, but what it does to this partly filled shell there needn't hold in HSE06."]}, "run_times": {"this_property": ["HSE06 single point with band energies (15 atoms, 36 k-points, bands at 3 k-points, spin-polarised): 1.9 min on 16 vCPUs (Intel Xeon)."]}}